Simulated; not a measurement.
{"formula": "BAs", "space_group": "F-43m", "property": "the phonon spectrum, its stability, and the vibrational entropy and zero-point energy", "method": {"name": "harmonic phonons, starting from the crystal as relaxed in r²SCAN", "program": "dft", "settings": {"functional": "PBEsol"}, "run_in": "PBEsol", "as_run": ["The crystal was first relaxed again in that method, from 13.69 to 13.55 Å³ per atom.", "The LO–TO splitting is from Born charges and ε∞ found by perturbation theory with PBEsol."], "by_quantity": ["standard entropy: PBEsol, harmonic, at 298 K, on the crystal relaxed again in that", "heat capacity: PBEsol, harmonic, at constant volume, at 298 K, on the crystal relaxed again in that", "highest phonon at Γ without LO–TO splitting: PBEsol, harmonic, on the crystal relaxed again in that"], "in_general": "Force constants come from frozen waves, after relaxing the crystal again if the functional is another, and the LO–TO splitting from Born charges. Anharmonicity is left out, so a structure that heat keeps stable can have imaginary modes. Soft modes depend strongly on the cell, and therefore on the functional. Nine in ten simple crystals' entropies lie within 6% of measured ones (76 tests; CRC Handbook; Robie and Hemingway, 1995). The DFT code gives the forces and Born charges. Our own scripts find the force constants and frequencies at the calculated wavevectors. phonopy interpolates between them, and the scripts sum over its modes."}, "notes": ["Harmonic phonons with PBEsol, by frozen waves at 16 distinct wavevectors, interpolated by phonopy from a superlattice that is at least 20 Å across. The crystal was first relaxed again in that method, from 13.69 to 13.55 Å³ per atom. The LO–TO splitting is from Born charges and ε∞ found by perturbation theory with PBEsol.", "Dispersion: every mode's frequency in cm⁻¹ along three lines from Γ, in the reciprocal axes of the conventional cell, up to the wave that doubles the primitive cell. A point with * is interpolated. At ζ = 0 the modes have the field of a long wave along that line."], "structure": {"cell": {"a": 4.784}, "sites": [["B", "4a", 0, 0, 0], ["As", "4c", 0.25, 0.25, 0.25]], "relaxed_in": "r²SCAN", "starting_structure": "a measured one from the Crystallography Open Database"}, "values": {"has_no_imaginary_phonon_by_PBEsol": true, "lowest_optical_phonon_at_Γ_(negative_if_imaginary)_by_PBEsol_in_cm⁻¹": 690, "highest_phonon_at_Γ_without_the_LO_shift_by_PBEsol_in_cm⁻¹": 690, "lowest_phonon_among_the_waves_that_double_the_cell_(negative_if_imaginary)_by_PBEsol_in_cm⁻¹": 137, "most_imaginary_phonon_(negative_or_0_if_there_is_none)_by_PBEsol_in_cm⁻¹": 0, "top_of_the_phonon_spectrum_by_PBEsol_in_cm⁻¹": 728, "mean_phonon_frequency_by_PBEsol_in_cm⁻¹": 435, "ratio_of_the_lowest_phonon_gap's_upper_edge_to_its_lower_(1_if_there_is_no_gap)_by_PBEsol": 1.95, "zero-point_energy_by_PBEsol_in_meV_per_atom": 80.9, "vibrational_entropy_at_298_K_by_PBEsol_in_J/(K·mol_of_atoms)": 15.8, "harmonic_heat_capacity_at_298_K_by_PBEsol_in_J/(K·mol_of_atoms)": 17.1}, "notes_on_the_results": {"notes": ["Structure in PBEsol: {\"group\": \"F-43m\", \"cell\": {\"a\": 4.768}, \"sites\": [[\"B\", \"4a\", 0, 0, 0], [\"As\", \"4c\", 0.25, 0.25, 0.25]]} Neighbours: B has 4 As at 2.06 Å. As has 4 B at 2.06 Å.", "Stability: no mode is imaginary at the wavevectors that were calculated, and the interpolation finds none between them, though it can miss a weak instability to a uniform strain.", "At Γ the optical modes are at 690 (×3) cm⁻¹. That is without the field of a longitudinal wave, with which the highest is 694 cm⁻¹. The whole spectrum's top is 728 cm⁻¹.", "On the zone's boundary, where a wave doubles the cell, the lowest mode at each point is 137 cm⁻¹ at L and 189 cm⁻¹ at X. The softest has 90% of its kinetic energy on As and 10% on B, and moves the atoms mostly across the wavevector. As moves furthest.", "Branches, with each element's share of their kinetic energy: 3 from 0 to 317 cm⁻¹ (94% As); 3 from 617 to 728 cm⁻¹ (94% B). The gap between them is 300 cm⁻¹ wide, and the frequency of its upper edge is 1.95 times that of its lower edge.", "The mean frequency is 435 cm⁻¹. By element it is 634 for B and 236 for As. At 298 K the root-mean-square displacement along one axis is 0.066 Å for B and 0.056 Å for As.", "The zero-point energy is 80.9 meV per atom, and the vibrational free energy, with it, is 60 meV per atom at 298 K, −13 at 600 K and −163 at 1000 K. At 298 K the entropy is 15.8 and the heat capacity at constant volume 17.1 J/(K·mol of atoms), which is 69% of 3R. These leave out anharmonicity and thermal expansion.", "Along (ζ, 0, 0), ζ = 0: 0 (×3), 690 (×2), 694; ζ = 1/4*: 87 (×2), 124, 677 (×2), 699; ζ = 1/2*: 149 (×2), 227, 650 (×2), 710; ζ = 3/4*: 180 (×2), 294, 635 (×2), 723; ζ = 1: 189 (×2), 317, 629 (×2), 728.", "Along (ζ, ζ, 0), ζ = 0: as above; ζ = 1/4*: 99, 125, 170, 672, 676, 694; ζ = 1/2*: 161, 218, 254, 638, 650, 698; ζ = 3/4*: 183, 245, 285, 624, 634, 709; ζ = 1: 189 (×2), 317, 629 (×2), 728.", "Along (ζ, ζ, ζ), ζ = 0: as above; ζ = 1/8*: 66 (×2), 119, 684 (×2), 695; ζ = 1/4*: 111 (×2), 219, 673 (×2), 697; ζ = 3/8*: 131 (×2), 285, 668 (×2), 699; ζ = 1/2: 137 (×2), 308, 666 (×2), 700."]}, "run_times": {"this_calculation": ["PBEsol single point, 18 runs: from 1 s (2 atoms, 7×7×7 k-mesh) to 62 s (6 atoms, 576 k-points) on 4 vCPUs (Intel Xeon), summing to 8.3 min.", "PBEsol single point, 30 runs (12 atoms, 288 k-points): 6 to 33 s each on 16 vCPUs (Intel Xeon), summing to 6.7 min.", "PBEsol relaxation (2 atoms, 7×7×7 k-mesh, 4 steps): 2 s on 4 vCPUs (Intel Xeon).", "PBEsol single point with band energies, 2 runs (2 atoms, 7×7×7 k-mesh): 4 s (bands at 8 k-points) and 5 s (bands at 73 k-points) on 4 vCPUs (Intel Xeon).", "PBEsol DFPT permittivity and Born charges with their ground state (2 atoms, 7×7×7 k-mesh, 8×8×8 k-mesh for the field's response in a reduced basis): 9 s on 4 vCPUs (Intel Xeon).", "phonopy, phonon spectrum and thermal properties from given force constants (2 atoms): 2 s on 4 vCPUs (Intel Xeon).", "phonopy, phonon dispersion from given force constants (2 atoms): 2 s on 4 vCPUs (Intel Xeon).", "Together these used 2.4 vCPU-hours."]}}